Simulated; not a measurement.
{"formula": "PdCu6Ge2", "space_group": "Immm", "property": "optical response and colour of a metal", "method": {"name": "r²SCAN", "program": "dft", "known_error": "In our tests on 21 metals, its reflectance near 633 nm missed the measured one by 4 percentage points in the median, but by 19 to 28 in copper, TiN and AuAl₂, and in an earlier test by 38 in VN."}, "notes": ["The spectrum is that of independent particles, without local fields or spin–orbit coupling. The free electrons' damping isn't calculated, but taken as 0.1 eV. The transitions between bands are smeared by 0.1 eV, and their lifetimes, which would smooth peaks and dips, are left out.", "A reflectance is a flat surface's at normal incidence, and the colour is that of its mirror reflection in daylight. They and ε are means over polarisations. The film is free-standing and has that mean ε, and the sunlight is AM1.5G. The sphere is far smaller than the wavelength, and a value for a range is a mean over photon energy.", "r²SCAN puts the filled d bands of Cu too high, so any transitions from them begin too low, in a true metal by some tenths of an eV.", "The lowest plasmon is taken as the first energy at which ε₁ rises through zero with an ε₂ under 2, or under 5 if that zero is sharp. The strongest peak of energy loss can lie far higher. Over 8 eV ε₁ often grazes zero, so the plasmon can be many eV wide, and another zero could have counted. Its energy hasn't been tested against measurement."], "structure": {"cell": {"a": 4.017, "b": 4.935, "c": 12.012}, "sites": [["Pd", "2a", 0, 0, 0], ["Cu", "4i", 0, 0, 0.215], ["Cu", "8l", 0, 0.2572, 0.3953], ["Ge", "4j", 0.5, 0, 0.3556]], "relaxed_in": "r²SCAN", "starting_structure": "a calculated one from the Alexandria database"}, "values": {"unscreened_plasma_energy_of_free_electrons_eV": 5.53, "least_unscreened_plasma_energy_over_polarisations_eV": 3.58, "polarisation_of_plasmon_and_onset": "along a", "lowest_plasmon_eV": 15.0, "interband_onset_eV": null, "reflectance_percent": {"450 nm": 55, "550 nm": 58, "633 nm": 64, "650 nm": 66}, "permittivity_at_633_nm": {"ε1": -10, "ε2": 15}, "interband_ε2": {"0.5 eV": 79, "0.75 eV": 58, "1 eV": 52, "1.25 eV": 41, "1.5 eV": 21, "2 eV": 14, "3 eV": 10, "5 eV": 7.3}, "plasmonic_quality_−ε1/ε2_at_633_nm": 0.68, "colour_CIELAB": {"L*": 81, "a*": 2, "b*": 4, "C*": 5}, "sunlight_absorbed_by_an_opaque_piece_percent": 31, "daylight_through_a_10_nm_film_percent": 29, "width_of_hyperbolic_range_eV": 0.0, "absorption_of_a_small_sphere_in_water_um2_per_um3": {"400 to 700 nm": 20, "700 to 1350 nm": 3.4}, "mean_interband_ε2_from_800_to_2500_nm": 49}, "ground_state": {"method": "r²SCAN", "program": "dft", "energy_above_hull_meV_per_atom": 109, "magnetic_order": "none"}, "notes_on_the_results": {"notes": ["The free electrons' plasma energy is 5.53 eV (7.2 along a, 5.2 along b and 3.6 along c). The plasmon is given for light polarised along a, where the crystal conducts best. With the transitions between bands, the lowest plasmon lies at 15.00 eV, where that polarisation's ε₁ rises through zero and ε₂, with the free electrons' part, is 1.0.", "For light polarised along a, the ε₂ of the transitions between bands is already over 1 at 0.3 eV, the lowest energy that is looked at, so no onset is given. A clear window, in which it stays under 1 just above the plasmon, is looked for only where the plasmon lies under 5 eV.", "At 633 nm, by axis, ε is −5.7 + 9.8i along a, −12 + 17i along b and −12 + 17i along c. Depending on the polarisation, it reflects 57% along a, 68% along b and 68% along c, a contrast of 11 points.", "The absorption of a small sphere of it in water has no strong, clear peak between 0.5 and 5 eV, but rises to 65 μm² per μm³ by 5 eV. The sphere's plasmon needs ε₁ near −3.5 and a small ε₂.", "From 0.57 eV to 0.99 eV, ε₁ is negative for one polarisation and positive for another. But to count as hyperbolic it has to be larger in size than ε₂ in both, and no such range is 0.05 eV wide. Within that stretch it comes nearest at 0.80 eV, where ε is −80 + 46i along a, −21 + 72i along b and 6.8 + 69i along c."]}, "run_times": {"this_property": ["r²SCAN single point with independent-particle optics (9 atoms, 480 k-points, 240-point k-mesh for the optics, 125 bands, k·p interpolation between the k-points): 94 s on 4 vCPUs (AMD EPYC)."]}}